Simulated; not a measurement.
{"formula": "BaIn", "space_group": "Cmmm", "property": "plasma frequency and Fermi velocity", "method": {"name": "r²SCAN", "program": "The DFT code and BoltzTraP2 26.3.1", "known_error": "In our tests on 28 metals, its plasma frequencies missed the measured ones by 13% in the median and were mostly too high, most of all in the magnets Fe and FeSn, at 1.7 and 2.6 times the measured."}, "notes": ["BoltzTraP2 interpolated the bands from 580 irreducible k-points. The sums over the Fermi surface are at 300 K, without spin–orbit coupling. The plasma frequency is Drude's, unscreened. All electrons are taken to have one mean free path λ, which isn't calculated. Correlations that make electrons heavier are left out."], "structure": {"cell": {"a": 8.129, "b": 9.063, "c": 4.101}, "sites": [["Ba", "4i", 0, 0.2121, 0], ["In", "4h", 0.3095, 0, 0.5]], "relaxed_in": "r²SCAN", "starting_structure": "a calculated one from the Alexandria database"}, "values": {"plasma_frequency_eV": 3.59, "rms_fermi_velocity_1e5_m_per_s": 5.65, "resistivity_times_mean_free_path_1e-16_ohm_m2": 22.7, "lowest_plasma_frequency_eV": 2.17, "highest_plasma_frequency_eV": 4.61, "resistivity_times_mean_free_path_along_best_axis_1e-16_ohm_m2": 14.7, "resistivity_times_mean_free_path_along_worst_axis_1e-16_ohm_m2": 55.5}, "ground_state": {"method": "r²SCAN", "program": "dft", "energy_above_hull_meV_per_atom": 28, "magnetic_order": "none"}, "notes_on_the_results": {"notes": ["The plasma frequency is 4.61 eV along c, 3.56 along b and 2.17 along a, with a root mean square of 3.59. On their own k-mesh, these sums have 0.58 states per eV and atom at the Fermi level.", "The resistivity times λ is 14.7 × 10⁻¹⁶ Ω m² along c, 21.7 along b and 55.5 along a, with a harmonic mean of 22.7.", "The remaining notes are on the crystal's structure and ground state.", "The crystal lies 28 meV per atom above another structure of this formula, one from the Materials Project in space group Cmcm."]}, "run_times": {"this_property": ["r²SCAN single point with band energies, 4 runs (4 atoms, 300 k-points): from 13 s (bands at 97 k-points) to 20 s (bands at 320 k-points) on 4 vCPUs (AMD EPYC), summing to 69 s.", "r²SCAN single point with band energies (4 atoms, 300 k-points, bands at 580 k-points): 6 s on 16 vCPUs (AMD EPYC).", "BoltzTraP2, band interpolation and Boltzmann transport, 3 runs (4 atoms, 4 bands): from 5 s (97 irreducible k-points) to 6 s (246 irreducible k-points) on 4 vCPUs (Intel Xeon), summing to 16 s.", "Together these used 7.3 vCPU-minutes."]}}